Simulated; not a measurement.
{"formula": "BiFeO3", "space_group": "C2/m", "property": "band gap", "method": {"name": "HSE06, without phonons or spin–orbit coupling, but for the values that name the coupling", "program": "dft", "known_error": "In our tests on 44 magnetic insulators of 3d metals, HSE06 missed the measured gap, mostly an edge of absorption, by 0.7 eV on average, and was usually too wide."}, "notes": ["Excitations within a partly filled d shell can absorb light far below this gap.", "That is with the moments along c, and is only an estimate, since a magnet's band edges may be other states in the two methods.", "Coordinates of k are in the reciprocal axes of the conventional cell.", "The remaining notes are on the crystal's structure and ground state.", "A real form can lie above another if it is made at high pressure or temperature. DFT can also misrank two forms, as r²SCAN puts rutile above anatase, and hcp Co above bcc.", "r²SCAN+U can choose the wrong magnetic order, or give one to a crystal that really has none."], "caution": "The crystal's structure or ground state is in some doubt; see the notes after the results.", "values": {"band_gap_eV": 3.33, "gap_type": "direct", "valence_top_at": "zone-boundary point k = (0.5, 0.5, −0.5)", "conduction_bottom_at": "zone-boundary point k = (0.5, 0.5, −0.5)", "least_direct_gap_eV": 3.33, "band_gap_with_spin_orbit_eV": 3.17, "sizes_of_the_largest_moments_within_atomic_spheres_μB": {"Fe": 4.0}}, "measured": ["Measured on BiFeO3 (rhombohedrally distorted perovskite, R3c): ordered moment 4.11 μB (single crystal, for Fe).", "Measured on FeBiO3 (R3c): ordered moment 3.9 μB (for Fe, give or take 0.2, including the spin that spreads onto neighbouring oxygen, at 5 K, by inelastic neutron scattering, on a single crystal)."], "structure": {"cell": {"a": 17.795, "b": 7.856, "c": 5.581, "beta": 108.44}, "sites": [["Bi", "4i", 0.0836, 0, 0.7753], ["Bi", "4i", 0.2529, 0, 0.5407], ["Bi", "4i", 0.4139, 0, 0.2108], ["Fe", "4e", 0.25, 0.25, 0], ["Fe", "8j", 0.0825, 0.2479, 0.3188], ["O", "4g", 0, 0.2182, 0], ["O", "4h", 0, 0.1828, 0.5], ["O", "4i", 0.1148, 0, 0.4151], ["O", "4i", 0.2298, 0, 0.9189], ["O", "4i", 0.442, 0, 0.6301], ["O", "8j", 0.1534, 0.2896, 0.7032], ["O", "8j", 0.1796, 0.2765, 0.2271]], "relaxed_in": "r²SCAN+U (U = 2.5 eV on Fe)", "starting_structure": "a calculated one from the Alexandria database"}, "ground_state": {"method": "r²SCAN+U", "program": "dft", "energy_above_hull_meV_per_atom": 15, "band_gap_eV": 2.49, "band_gap_with_spin_orbit_eV": 2.34, "magnetic_order": "antiferromagnetic"}, "notes_on_the_results": {"notes": ["The gap with spin–orbit coupling is HSE06's, less the 0.16 eV that the coupling takes from the gap in r²SCAN+U on this structure.", "The remaining notes are on the crystal's structure and ground state.", "Another structure of this formula, a measured one (COD 2102909) in space group R3c, lies 11 meV per atom below the crystal.", "The ground state's band edges weren't searched for again with spin–orbit coupling, so its gap with that may be too wide."]}, "run_times": {"this_property": ["HSE06 single point with band energies (30 atoms, 30 k-points, bands at 7 k-points, spin-polarised): 1.9 min on 16 vCPUs (AMD EPYC)."]}}